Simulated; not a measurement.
{"formula": "TiNiAuAl", "space_group": "F-43m", "property": "Mössbauer parameters", "of": {"nucleus": "197Au"}, "method": {"name": "r²SCAN", "program": "dft", "known_error": "In our tests on ten salts, and no alloy, its splittings missed the measured ones by 0.4 mm/s on average, and by as much where they were small."}, "notes": ["The parameters are for atoms at rest. They are calculated with harder PAW data than usual. Velocities are for the γ ray of 77.3 keV.", "The line was fitted to shifts from −1.47 to +2.45 mm/s, so one outside that range may be further off.", "The values leave out spin–orbit coupling."], "structure": {"cell": {"a": 6.154}, "sites": [["Ti", "4a", 0, 0, 0], ["Ni", "4c", 0.25, 0.25, 0.25], ["Au", "4d", 0.75, 0.75, 0.75], ["Al", "4b", 0.5, 0.5, 0.5]], "relaxed_in": "r²SCAN", "starting_structure": "a calculated one from the Alexandria database"}, "values": {"sites": {"Au": {"isomer_shift_mm_per_s": null, "quadrupole_splitting_mm_per_s": 0}}}, "ground_state": {"method": "r²SCAN", "program": "dft", "energy_above_hull_meV_per_atom": 105, "magnetic_order": "none"}, "notes_on_the_results": {"notes": ["At Au the isomer shift comes out as +4.82 mm/s.", "By Löwdin's projections, Au's d orbitals hold 9.52 electrons. These counts move charge from anions to cations, so they compare only between sites with like neighbours, and to about 0.03 electron.", "The isomer shift is against a source in Pt, from the density at the nucleus by a straight line that is fitted to the measured shifts of 12 sites. It misses those by nearly a fifth of their range, so the shift isn't given as a value."]}, "run_times": {"this_property": ["r²SCAN single point with electric field gradients, 2 runs (4 atoms, 800 eV cutoff): 72 s (19×19×19 k-mesh) and 2.7 min (26×26×26 k-mesh) on 4 vCPUs (Intel Xeon).", "r²SCAN single point (4 atoms, 15×15×15 k-mesh): 9 s on 4 vCPUs (AMD EPYC).", "Together these used 16 vCPU-minutes."]}}